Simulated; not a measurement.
{"formula": "Tl3Mn2SnF9", "space_group": "P-3m1", "property": "orbital make-up of the electronic states", "method": {"name": "r²SCAN+U (U = 1.7 eV on Mn), with Löwdin's projections of the states", "program": "our DFT code", "known_error": "In our tests on eleven compounds of Cr to Ni, VASP's U, which acts on other orbitals than our DFT code's, gave the d states 1 to 9 points more of the valence edge, in one made the lowest empty state another band's, and moved the d states' centre up by up to 0.4 eV and the anion's p down by up to 0.6 in the five where those were compared, while another choice of orbitals often changes a share by 10 to 60% of itself."}, "notes": ["Our DFT code projects the states on free atoms' orbitals, made orthogonal by Löwdin's method, and our own script averages over energy, so counts and shares are approximate.", "A shell's centre is the mean energy of the middle 80% of its filled states, over all its element's atoms, and its marks are the means around their 10% and 90% points. Its count includes its share of the bonds, so a formally empty shell has one too.", "What a shell has below the lowest energy that is counted, as in the 2s bands of N, O and F, is left out, so its count can be short.", "Energies are from the valence-band top, and states are counted down to −12 eV, or −17 for Tl 6s and Sn 5s. A shell may have gaps between its marks, so its centre is a mean and needn't be a level. Weight in a distant band can pull a mark far out, and the centre too.", "The U lowers the filled states of the shell that it acts on and raises the empty ones, so these figures depend on its size.", "The shares of the highest filled and the lowest empty state are means over any states that are degenerate with them. Those within 0.3 eV can differ, since a flatter band nearby can outweigh that state.", "The rest of the states lies in shells that aren't named, such as most elements' outer s, or in no orbital, as between the atoms. Most metals' empty p shells aren't projected on, so their neighbours' counts and shares take in part of that weight.", "These states are calculated without spin–orbit coupling, which would split Sn 5p and Tl 6p.", "The remaining notes are on the crystal's structure and ground state.", "In our tests on five chlorides and bromides, the gap in r²SCAN with a U was up to 1.5 eV too narrow. We have tested no fluoride, whose gap may be several eV too narrow.", "With spin–orbit coupling a gap in r²SCAN+U is usually too narrow, so it needn't be nearer the real one than the gap without.", "r²SCAN+U can choose the wrong magnetic order, or give one to a crystal that really has none."], "values": {"filled_shells": {"Tl 6s": {"electrons_per_atom": 1.9, "centre_eV": -4.25, "lower_mark_eV": -6.3, "upper_mark_eV": -2.6}, "Tl 6p": {"electrons_per_atom": 0.5, "centre_eV": -4.83, "lower_mark_eV": -6.2, "upper_mark_eV": -2.5}, "Mn 3d": {"electrons_per_atom": 5.1, "centre_eV": -2.24, "lower_mark_eV": -5.6, "upper_mark_eV": -0.6}, "Sn 5s": {"electrons_per_atom": 1.8, "centre_eV": -3.81, "lower_mark_eV": -7.7, "upper_mark_eV": -0.1}, "Sn 5p": {"electrons_per_atom": 0.7, "centre_eV": -5.74, "lower_mark_eV": -6.4, "upper_mark_eV": -3.3}, "F 2p": {"electrons_per_atom": 5.7, "centre_eV": -4.68, "lower_mark_eV": -6.2, "upper_mark_eV": -3.1}}, "shares_within_0.3_eV_of_the_valence_band_top_percent": {"F 2p": 36, "Mn 3d": 34, "Sn 5s": 23, "Tl 6p": 3, "Tl 6s": 1, "Sn 5p": 1, "the rest": 3}, "shares_within_0.3_eV_of_the_conduction_band_bottom_percent": {"Tl 6p": 66, "Sn 5p": 11, "F 2p": 7, "Mn 3d": 1, "Tl 6s": 1, "Sn 5s": 1, "the rest": 12}, "shares_of_the_highest_filled_state_percent": {"F 2p": 38, "Mn 3d": 32, "Sn 5s": 23, "Tl 6p": 3, "Sn 5p": 1, "Tl 6s": 1, "the rest": 2}, "shares_of_the_lowest_empty_state_percent": {"Tl 6p": 64, "Sn 5p": 13, "F 2p": 8, "Mn 3d": 2, "the rest": 13}}, "structure": {"cell": {"a": 6.123, "c": 7.779}, "sites": [["Tl", "1a", 0, 0, 0], ["Tl", "2d", "1/3", "2/3", 0.3047], ["Mn", "2d", "1/3", "2/3", 0.8445], ["Sn", "1b", 0, 0, 0.5], ["F", "3e", 0.5, 0, 0], ["F", "6i", 0.1715, 0.8285, 0.6918]], "relaxed_in": "r²SCAN+U (U = 1.7 eV on Mn)", "starting_structure": "a calculated one from the Alexandria database"}, "ground_state": {"method": "r²SCAN+U", "program": "our DFT code", "energy_above_hull_meV_per_atom": 59, "magnetic_order": "antiferromagnetic"}, "run_times": {"this_property": ["Our DFT code, r²SCAN+U single point with density of states (15 atoms, 100 k-points, 847-point k-mesh for the density of states, spin-polarised): 84 s on 16 vCPUs (Intel Xeon)."]}}